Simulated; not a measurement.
{"formula": "Y7AuSe5", "space_group": "Cmcm", "property": "orbital make-up of the electronic states", "method": {"name": "r²SCAN+rVV10, with Löwdin's projections of the states", "program": "our DFT code", "known_error": "In our tests on 61 crystals, our DFT code and VASP agreed within 0.05 eV on a centre and 1 point on a share nine times in ten, but another choice of orbitals often changes a share by 10 to 60% of itself, and typically moves a centre by 0.1 eV, or by 0.3 for an early metal's d and 0.7 for a metal's p."}, "notes": ["Our DFT code projects the states on free atoms' orbitals, made orthogonal by Löwdin's method, and our own script averages over energy, so counts and shares are approximate.", "A shell's centre is the mean energy of the middle 80% of its filled states, over all its element's atoms, and its marks are the means around their 10% and 90% points. Its count includes its share of the bonds, so a formally empty shell has one too.", "Energies are from the Fermi level, and states are counted down to −12 eV, or −17 for Y 4d and Se 4p. A shell may have gaps between its marks, so its centre is a mean and needn't be a level. Weight in a distant band can pull a mark far out, and the centre too.", "Densities of states are of both spins, and are converged to about 5%, except beside narrow peaks and in dips. Those at the Fermi level are averaged over about 0.1 eV, so beside a steep edge they take in its tail.", "The rest of the states lies in shells that aren't named, such as most elements' outer s, or in no orbital, as between the atoms. Most metals' empty p shells aren't projected on, so their neighbours' counts and shares take in part of that weight.", "The d shell of Y is wide enough to take in part of the neighbours' states, so its weight in the filled states and at the Fermi level can be too high.", "These states are calculated without spin–orbit coupling, which would split Au 5d and Se 4p."], "values": {"filled_shells": {"Y 4d": {"electrons_per_atom": 2.2, "centre_eV": -3.1, "lower_mark_eV": null, "upper_mark_eV": -0.3}, "Au 5d": {"electrons_per_atom": 9.5, "centre_eV": -5.0, "lower_mark_eV": -5.4, "upper_mark_eV": -4.7}, "Se 4p": {"electrons_per_atom": 4.6, "centre_eV": -5.17, "lower_mark_eV": -6.3, "upper_mark_eV": -4.2}}, "states_at_the_fermi_level_per_eV_per_atom": 0.53, "mean_states_per_eV_per_atom_in_ranges_from_the_fermi_level": {"−1.5 to 0 eV": 0.49, "−0.3 to 0 eV": 0.46, "0 to 0.3 eV": 0.64, "0 to 1.5 eV": 0.66}, "shares_at_the_fermi_level_percent": {"Y 4d": 81, "Se 4p": 6, "Au 5d": 1, "the rest": 12}, "states_at_the_fermi_level_per_eV_per_atom_of_its_element": {"Y 4d": 0.8, "Au 5d": 0.1, "Se 4p": 0.079}}, "structure": {"cell": {"a": 3.995, "b": 13.283, "c": 24.248}, "sites": [["Y", "4c", 0, 0.4661, 0.25], ["Y", "8f", 0, 0.0895, 0.6135], ["Y", "8f", 0, 0.1938, 0.1796], ["Y", "8f", 0, 0.3621, 0.5371], ["Au", "4c", 0, 0.8012, 0.25], ["Se", "4a", 0, 0, 0], ["Se", "8f", 0, 0.2773, 0.0714], ["Se", "8f", 0, 0.4477, 0.6426]], "relaxed_in": "r²SCAN+rVV10", "starting_structure": "a calculated one from the Alexandria database"}, "ground_state": {"method": "r²SCAN+rVV10", "program": "our DFT code", "energy_above_hull_meV_per_atom": 14, "magnetic_order": "none"}, "notes_on_the_results": {"notes": ["Part of Y 4d lies far down, among the s bands, which pull its lower mark down to −9.1 eV, so that isn't given as a value.", "Within 1.5 eV of the Fermi level the density of states, per eV and atom and averaged over about 0.1 eV, is highest (1.00) at the upper end of that range. Within 1.5 eV of the Fermi level it is lowest (0.34) at the lower end of that range."]}, "run_times": {"this_property": ["Our DFT code, r²SCAN+rVV10 single point with density of states (26 atoms, 243 k-points, 867-point k-mesh for the density of states): 6.5 min on 16 vCPUs (Intel Xeon)."]}}